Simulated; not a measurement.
{"formula": "Ag3TaF8", "space_group": "C222", "property": "band gap under pressure", "method": {"name": "r²SCAN+rVV10, from cells of slightly less and more volume with the shape and atoms relaxed, at 0 K", "program": "dft", "known_error": "In our tests of r²SCAN on nine mostly stiff crystals without moments, the gap's dE/d ln V was on average 1.0 eV from the measured one and its dE/dP 7 meV per GPa, though a soft crystal's error per GPa can be many times that."}, "notes": ["The slopes leave out spin–orbit coupling, which can change them.", "The remaining notes are on the crystal's structure and ground state.", "r²SCAN+rVV10 puts Cu's and Ag's filled d levels too high, so such a compound's gap is typically 1 to 2 eV too narrow, and can close."], "caution": "Some of these results are doubtful; see the notes after them.", "values": {"gap_slope_with_pressure_meV_per_GPa": -130, "gap_slope_with_log_volume_eV": 1.88, "least_direct_gap_slope_with_log_volume_eV": 1.89, "hydrostatic_bulk_modulus_GPa": 14.4}, "structure": {"cell": {"a": 5.731, "b": 7.6, "c": 9.123}, "sites": [["Ag", "2a", 0, 0, 0], ["Ag", "4k", 0.25, 0.25, 0.8046], ["Ta", "2d", 0, 0, 0.5], ["F", "4g", 0, 0.2771, 0], ["F", "4h", 0, 0.2487, 0.5], ["F", "8l", 0.2298, -0.0018, 0.6526]], "relaxed_in": "r²SCAN+rVV10", "starting_structure": "a calculated one from the Alexandria database"}, "ground_state": {"method": "r²SCAN+rVV10", "program": "dft", "energy_above_hull_meV_per_atom": 161, "band_gap_eV": 1.94, "band_gap_with_spin_orbit_eV": 1.89, "magnetic_order": "none"}, "notes_on_the_results": {"notes": ["With 2% less and more volume (steps of 0.02 in ln V), and the shape and atoms relaxed, the pressure changes by +0.31 and −0.27 GPa, which is a bulk modulus of 14.4 GPa. Each 1% of volume changes a by 0.61%, b by 0.44% and c by −0.05%.", "The r²SCAN+rVV10 gap changes by −38 meV when squeezed and by +37 meV when stretched, so dE/d ln V is 1.88 eV and dE/dP is −130.4 meV per GPa.", "The gap stays direct, so the least direct gap has nearly the same slope.", "A small strain leads to a lower energy, so the structure may be unstable, and these results are for it with its symmetry kept.", "The remaining notes are on the crystal's structure and ground state.", "The crystal's relaxation moved far from the starting structure.", "The crystal's strongest bonds, judged by their lengths, formed layers before its relaxation, and now form a three-dimensional network.", "The crystal lies 161 meV per atom above another structure of this formula, one built by analogy with a form of Na₃TaF₈, in space group C2/c."]}, "run_times": {"this_property": ["r²SCAN+rVV10 relaxation in a fixed cell, 8 runs (12 atoms, 196 k-points): from 10 s to 27 s (both of those: 4 steps) on 16 vCPUs, summing to 2.1 min.", "r²SCAN+rVV10 single point with band energies, 3 runs (12 atoms, 48 k-points, bands at 43 k-points): 27 to 28 s each on 4 vCPUs (Intel Xeon), summing to 82 s.", "Together these used 40 vCPU-minutes."]}}